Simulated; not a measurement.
{"material": "amorphous Si₀.₆Ti₀.₄O₂ on Si", "family": "amorphous insulators on silicon, germanium and other cubic channels", "design": {"channel": "Si", "host": "Si", "guest": "Ti", "share": 0.4, "nitrogen": 0}, "what": "one periodic stack of amorphous Si₀.₆Ti₀.₄O₂ and Si(001), with two interfaces", "formula": "Ti16O96Si112", "method": "A stack is periodic, with two abrupt interfaces on Si(001), and has no native oxide, interlayer, hydrogen or fixed charge. The insulator has just enough extra anions to take the electrons of the faces' cut bonds. The insulator was melted and quenched between the faces by the learned potential PET-MAD, with every mass set to 25 u, under restraints that keep the channel whole, its back bonds free of anions, the anions apart and the film unpolarised. Then r²SCAN relaxed it for up to about eight steps at one k-point, with the channel's inner planes held, and lined up the two sides by the potentials at their atoms. The insulator's edges are medians over 6 cells of the glass alone, which PET-MAD quenched and r²SCAN relaxed. They are from PBE0 with 1/ε∞ of exact exchange, in one snapshot of PET-MAD's zero-point and 300 K vibrations. The channel's edges are HSE06's at r²SCAN's lattice, with the valence edge raised as spin–orbit coupling raises r²SCAN's. The code is our DFT code, but for the channel's lattice and spin–orbit shift and the glass's ε∞, which are VASP's.", "check_against_measurements": {"summary": "This method failed its check, against internal photoemission from one group on 12 channels and photoemission from seven groups on silicon. Between channels, a change in the insulator's conduction edge over the channel's valence edge was 0.68 eV off (root mean square), where 0.5 was allowed and predicting no change gives 0.70. A change of insulator was 0.69 eV off for electrons, against 0.64, and 0.87 for holes, against 0.92. Without silica, both were about twice as far off as predicting no change. Against internal photoemission, the conduction edges of insulators other than silica lay 0.5 eV too low on silicon, on average, and 0.5 eV too high on germanium. Barriers for holes were 0.7 eV too high on average, and Al₂O₃'s and HfO₂'s on silicon 0.9 to 2.3 eV too high. Nine of the alloy channels weren't compared, SiGe among them. The channel's gap, which the barrier for electrons subtracts, is unchecked, as are the density, the permittivity and the bonds.", "properties": {}}, "caveats": ["The potential feels no long-range field, and it sets where the ions near the interface end up, and so the interface's dipole. Melting eight pairs again in r²SCAN moved their mean barriers by up to 0.7 eV, and the standard errors leave that out.", "A stack has a gap if r²SCAN gives it over 0.3 eV at its one k-point. The others are averaged in, and the mean is unsound if they are the majority.", "By our own rule, a cell is partly crystallised if its cations' strongest Bragg peak is over half a perfect crystal's. Glassy ones have 0.15 to 0.4 of it, and some lie between.", "The hybrid's gaps of these glasses can miss those of real films by about 2 eV either way. Silica's is 9.9 eV against a measured 8.9 (Afanas'ev and Stesmans, 2000)."], "against_photoemission": "This very pair wasn't compared. In the check's Si₀.₆Hf₀.₄O₂ on Si, the insulator's conduction edge over the channel's valence edge is 0.28 eV above one group's measured value, and the barrier for holes is 1.22 eV above one group's measured value. In the check's SiO₂ on Si, the insulator's conduction edge over the channel's valence edge is 0.11 eV below the median of 3 series of measurements (whose values span 0.2 eV), and the barrier for holes is 1.13 eV above the median of 5 series of measurements (whose values span 0.5 eV). This design may miss by another amount.", "this_stack": {"electron_barrier_ev": null, "hole_barrier_ev": null, "r2scan_gap_at_one_k_point_ev": 0.295}, "mean_of_all_stacks": {"electron_barrier_ev": null, "hole_barrier_ev": null, "percent_with_a_gap": 40.0}, "partly_crystallised": false, "strongest_bragg_peak_of_the_cations": 0.211, "mean_atom_of_the_channel_faces": {"bonds_to_insulator_anions": 2.062, "bonds_to_insulator_cations": 0.0, "bonds_along_the_face": 0.0, "share_with_under_four_bonds": 0.0}, "largest_force_left_ev_angstrom": 0.107, "quench_ps": 13.8, "structure_from_learned_potential": {"lattice_angstrom": [[10.88, 0.0, 0.0], [0.0, 10.88, 0.0], [0.0, 0.0, 31.086]], "sites_fractional": [["Si", 0.9502, 0.9359, 0.4364], ["Si", 0.2391, 0.2131, 0.4336], ["Si", 0.0338, 0.5283, 0.4413], ["Si", 0.2248, 0.7506, 0.4346], ["Si", 0.5332, 0.9985, 0.4403], ["Si", 0.7314, 0.215, 0.442], ["Si", 0.5563, 0.5327, 0.4483], ["Si", 0.7485, 0.7397, 0.425], ["Si", 0.1263, 0.3689, 0.3973], ["Si", 0.3902, 0.1141, 0.395], ["Si", 0.1097, 0.8687, 0.3876], ["Si", 0.385, 0.6271, 0.4031], ["Si", 0.6315, 0.3731, 0.4003], ["Si", 0.8732, 0.1125, 0.3977], ["Si", 0.6236, 0.8721, 0.388], ["Si", 0.8848, 0.6101, 0.3915], ["Si", 0.9968, 0.2469, 0.3528], ["Si", 0.2503, 0.999, 0.3504], ["Si", 0.9938, 0.7411, 0.3461], ["Si", 0.2554, 0.4999, 0.3545], ["Si", 0.504, 0.2528, 0.3524], ["Si", 0.7512, 0.0015, 0.3488], ["Si", 0.493, 0.7447, 0.3503], ["Si", 0.7491, 0.4916, 0.3509], ["Si", 0.125, 0.125, 0.3062], ["Si", 0.375, 0.375, 0.3062], ["Si", 0.125, 0.625, 0.3062], ["Si", 0.375, 0.875, 0.3062], ["Si", 0.625, 0.125, 0.3062], ["Si", 0.875, 0.375, 0.3062], ["Si", 0.625, 0.625, 0.3062], ["Si", 0.875, 0.875, 0.3062], ["Si", 0.0, 0.0, 0.2625], ["Si", 0.25, 0.25, 0.2625], ["Si", 0.0, 0.5, 0.2625], ["Si", 0.25, 0.75, 0.2625], ["Si", 0.5, 0.0, 0.2625], ["Si", 0.75, 0.25, 0.2625], ["Si", 0.5, 0.5, 0.2625], ["Si", 0.75, 0.75, 0.2625], ["Si", 0.125, 0.375, 0.2187], ["Si", 0.375, 0.125, 0.2187], ["Si", 0.125, 0.875, 0.2187], ["Si", 0.375, 0.625, 0.2187], ["Si", 0.625, 0.375, 0.2187], ["Si", 0.875, 0.125, 0.2187], ["Si", 0.625, 0.875, 0.2187], ["Si", 0.875, 0.625, 0.2187], ["Si", 0.0, 0.25, 0.175], ["Si", 0.25, 0.0, 0.175], ["Si", 0.0, 0.75, 0.175], ["Si", 0.25, 0.5, 0.175], ["Si", 0.5, 0.25, 0.175], ["Si", 0.75, 0.0, 0.175], ["Si", 0.5, 0.75, 0.175], ["Si", 0.75, 0.5, 0.175], ["Si", 0.125, 0.125, 0.1312], ["Si", 0.375, 0.375, 0.1312], ["Si", 0.125, 0.625, 0.1312], ["Si", 0.375, 0.875, 0.1312], ["Si", 0.625, 0.125, 0.1312], ["Si", 0.875, 0.375, 0.1312], ["Si", 0.625, 0.625, 0.1312], ["Si", 0.875, 0.875, 0.1312], ["Si", 0.0061, 0.9958, 0.0896], ["Si", 0.2507, 0.2561, 0.0815], ["Si", 0.9987, 0.5, 0.0865], ["Si", 0.243, 0.7629, 0.0874], ["Si", 0.494, 0.0071, 0.0855], ["Si", 0.7414, 0.2577, 0.0884], ["Si", 0.49, 0.5069, 0.0869], ["Si", 0.7518, 0.7484, 0.0906], ["Si", 0.1177, 0.3888, 0.0362], ["Si", 0.3794, 0.129, 0.0339], ["Si", 0.117, 0.877, 0.0395], ["Si", 0.3672, 0.6433, 0.0438], ["Si", 0.6156, 0.3827, 0.0436], ["Si", 0.8739, 0.1245, 0.0535], ["Si", 0.6318, 0.8776, 0.0498], ["Si", 0.8708, 0.6274, 0.0453], ["Si", 0.9864, 0.2327, 0.0039], ["Si", 0.2054, 0.0379, 0.9949], ["Si", 0.9739, 0.7439, 0.9936], ["Si", 0.2135, 0.5633, 0.9974], ["Si", 0.5202, 0.26, 0.9901], ["Si", 0.7871, 0.9718, 0.0107], ["Si", 0.5222, 0.7516, 0.0047], ["Si", 0.7171, 0.5341, 0.0033], ["O", 0.534, 0.7756, 0.5596], ["O", 0.9838, 0.5005, 0.4892], ["O", 0.0753, 0.8588, 0.8072], ["O", 0.2267, 0.0114, 0.9434], ["O", 0.8596, 0.1188, 0.5569], ["O", 0.759, 0.5328, 0.5335], ["Si", 0.2019, 0.0889, 0.6618], ["O", 0.0355, 0.6726, 0.7411], ["O", 0.8829, 0.241, 0.9646], ["O", 0.1891, 0.5166, 0.6981], ["O", 0.4914, 0.8421, 0.9638], ["Ti", 0.1743, 0.5438, 0.832], ["O", 0.6259, 0.1116, 0.4534], ["O", 0.0107, 0.2183, 0.7275], ["O", 0.7668, 0.9357, 0.6281], ["O", 0.1688, 0.2365, 0.6605], ["O", 0.8404, 0.5619, 0.749], ["O", 0.2307, 0.9345, 0.8681], ["O", 0.4983, 0.9178, 0.4834], ["Ti", 0.5268, 0.6712, 0.7029], ["O", 0.8548, 0.7383, 0.6746], ["Ti", 0.2597, 0.3013, 0.609], ["O", 0.6142, 0.639, 0.9893], ["O", 0.2389, 0.5839, 0.7819], ["O", 0.6546, 0.6481, 0.4521], ["O", 0.9254, 0.7961, 0.8714], ["O", 0.7351, 0.0328, 0.9666], ["O", 0.0312, 0.4224, 0.7569], ["O", 0.759, 0.4763, 0.9573], ["O", 0.4223, 0.3345, 0.9592], ["Si", 0.7645, 0.1659, 0.9455], ["O", 0.1264, 0.0968, 0.7985], ["Si", 0.5892, 0.2549, 0.7052], ["O", 0.5242, 0.0088, 0.8741], ["Ti", 0.5267, 0.0855, 0.8225], ["Si", 0.8297, 0.7329, 0.9041], ["O", 0.0125, 0.5716, 0.8196], ["Si", 0.5267, 0.9066, 0.5351], ["O", 0.3824, 0.2747, 0.8156], ["O", 0.714, 0.4234, 0.8048], ["Si", 0.6005, 0.6912, 0.5965], ["Si", 0.8924, 0.2315, 0.5256], ["O", 0.5315, 0.5164, 0.7215], ["O", 0.2632, 0.1772, 0.8816], ["Si", 0.635, 0.9823, 0.733], ["O", 0.6611, 0.9662, 0.5406], ["Ti", 0.9213, 0.5063, 0.5438], ["O", 0.7913, 0.2581, 0.4878], ["Si", 0.3559, 0.2179, 0.7661], ["O", 0.0024, 0.4317, 0.662], ["Ti", 0.1019, 0.5528, 0.6372], ["O", 0.5576, 0.6978, 0.6463], ["Si", 0.163, 0.9782, 0.4824], ["O", 0.2308, 0.4611, 0.6173], ["O", 0.8885, 0.2367, 0.8299], ["O", 0.4151, 0.9759, 0.5596], ["Ti", 0.6834, 0.4886, 0.7514], ["O", 0.6619, 0.689, 0.7395], ["O", 0.148, 0.3487, 0.8295], ["O", 0.7779, 0.6034, 0.8853], ["O", 0.377, 0.8934, 0.6419], ["O", 0.0224, 0.2117, 0.5006], ["O", 0.0414, 0.0919, 0.8868], ["Si", 0.3027, 0.8013, 0.8575], ["O", 0.375, 0.0735, 0.7822], ["Si", 0.7098, 0.4896, 0.9083], ["O", 0.7485, 0.7165, 0.597], ["Ti", 0.0692, 0.2398, 0.7811], ["Si", 0.1627, 0.2061, 0.5183], ["O", 0.2441, 0.8544, 0.474], ["O", 0.5671, 0.3059, 0.6566], ["O", 0.5606, 0.5072, 0.9077], ["Ti", 0.4062, 0.4633, 0.9239], ["O", 0.1005, 0.1449, 0.9891], ["O", 0.2133, 0.8643, 0.735], ["Si", 0.9349, 0.8574, 0.8243], ["O", 0.0136, 0.5744, 0.5872], ["O", 0.6369, 0.2096, 0.8295], ["O", 0.8953, 0.8799, 0.9958], ["O", 0.3311, 0.8317, 0.8076], ["Si", 0.3212, 0.955, 0.5985], ["O", 0.2202, 0.6781, 0.8641], ["Si", 0.2741, 0.2973, 0.8513], ["O", 0.6349, 0.3422, 0.5672], ["Ti", 0.2038, 0.658, 0.7283], ["O", 0.1678, 0.2793, 0.5624], ["O", 0.6147, 1.0, 0.7847], ["O", 0.9104, 0.3482, 0.5571], ["O", 0.2998, 0.0612, 0.6992], ["O", 0.1048, 0.9754, 0.657], ["O", 0.762, 0.913, 0.7244], ["Si", 0.6248, 0.4749, 0.543], ["O", 0.4309, 0.7778, 0.8828], ["Si", 0.7471, 0.3084, 0.8357], ["O", 0.0181, 0.9448, 0.4834], ["O", 0.547, 0.4764, 0.4973], ["Si", 0.8339, 0.8017, 0.6285], ["O", 0.6326, 0.2326, 0.955], ["O", 0.2263, 0.2737, 0.75], ["O", 0.6112, 0.1344, 0.6039], ["Si", 0.9787, 0.5576, 0.7686], ["O", 0.4656, 0.2625, 0.7349], ["O", 0.3622, 0.7146, 0.7077], ["Ti", 0.209, 0.9382, 0.788], ["O", 0.7497, 0.3645, 0.8839], ["O", 0.8006, 0.1273, 0.8966], ["O", 0.1999, 0.8723, 0.5885], ["Si", 0.5591, 0.2726, 0.6057], ["Si", 0.1008, 0.8473, 0.6274], ["O", 0.5607, 0.5567, 0.5799], ["O", 0.2986, 0.5533, 0.9536], ["O", 0.5212, 0.8929, 0.7168], ["Si", 0.9098, 0.111, 0.8618], ["Ti", 0.7348, 0.0415, 0.5849], ["O", 0.1359, 0.7221, 0.6543], ["O", 0.2749, 0.0926, 0.6146], ["O", 0.967, 0.8295, 0.6064], ["O", 0.6302, 0.1115, 0.707], ["O", 0.1014, 0.6539, 0.9849], ["Ti", 0.0895, 0.3564, 0.7028], ["O", 0.1701, 0.0779, 0.4424], ["O", 0.8545, 0.784, 0.7901], ["O", 0.2562, 0.2662, 0.4831], ["O", 0.3103, 0.4254, 0.8759], ["O", 0.8856, 0.9983, 0.8298], ["Ti", 0.8167, 0.7557, 0.7332], ["Ti", 0.5472, 0.87, 0.9089], ["O", 0.1994, 0.0603, 0.5239], ["O", 0.8388, 0.8399, 0.4495], ["O", 0.4167, 0.2903, 0.5928], ["O", 0.9066, 0.7065, 0.9471], ["Ti", 0.36, 0.8973, 0.7002], ["Si", 0.1857, 0.054, 0.8955], ["O", 0.6975, 0.3417, 0.7246], ["O", 0.1354, 0.637, 0.4496], ["O", 0.7036, 0.8164, 0.9074]]}, "structure_after_r2scan": {"lattice_angstrom": [[10.88, 0.0, 0.0], [0.0, 10.88, 0.0], [0.0, 0.0, 31.086]], "sites_fractional": [["Si", 0.9486, 0.9341, 0.4363], ["Si", 0.2395, 0.2117, 0.4323], ["Si", 0.0358, 0.5266, 0.4392], ["Si", 0.2232, 0.7484, 0.4349], ["Si", 0.5336, 0.999, 0.4372], ["Si", 0.729, 0.2138, 0.4407], ["Si", 0.5536, 0.5346, 0.4455], ["Si", 0.7489, 0.7385, 0.4248], ["Si", 0.1275, 0.3677, 0.3963], ["Si", 0.3901, 0.1134, 0.3938], ["Si", 0.1093, 0.867, 0.3879], ["Si", 0.3842, 0.6286, 0.4029], ["Si", 0.6314, 0.3737, 0.3996], ["Si", 0.8731, 0.1111, 0.3981], ["Si", 0.6259, 0.8706, 0.387], ["Si", 0.8856, 0.6098, 0.3914], ["Si", 0.9961, 0.2458, 0.3525], ["Si", 0.2486, 0.9981, 0.3501], ["Si", 0.9936, 0.7409, 0.3459], ["Si", 0.2557, 0.5008, 0.3539], ["Si", 0.5044, 0.2527, 0.3516], ["Si", 0.7519, 0.0019, 0.3483], ["Si", 0.4928, 0.7448, 0.3498], ["Si", 0.7498, 0.492, 0.3504], ["Si", 0.125, 0.125, 0.3062], ["Si", 0.375, 0.375, 0.3062], ["Si", 0.125, 0.625, 0.3062], ["Si", 0.375, 0.875, 0.3062], ["Si", 0.625, 0.125, 0.3062], ["Si", 0.875, 0.375, 0.3062], ["Si", 0.625, 0.625, 0.3062], ["Si", 0.875, 0.875, 0.3062], ["Si", 0.0, 0.0, 0.2625], ["Si", 0.25, 0.25, 0.2625], ["Si", 0.0, 0.5, 0.2625], ["Si", 0.25, 0.75, 0.2625], ["Si", 0.5, 0.0, 0.2625], ["Si", 0.75, 0.25, 0.2625], ["Si", 0.5, 0.5, 0.2625], ["Si", 0.75, 0.75, 0.2625], ["Si", 0.125, 0.375, 0.2187], ["Si", 0.375, 0.125, 0.2187], ["Si", 0.125, 0.875, 0.2187], ["Si", 0.375, 0.625, 0.2187], ["Si", 0.625, 0.375, 0.2187], ["Si", 0.875, 0.125, 0.2187], ["Si", 0.625, 0.875, 0.2187], ["Si", 0.875, 0.625, 0.2187], ["Si", 0.0, 0.25, 0.175], ["Si", 0.25, 0.0, 0.175], ["Si", 0.0, 0.75, 0.175], ["Si", 0.25, 0.5, 0.175], ["Si", 0.5, 0.25, 0.175], ["Si", 0.75, 0.0, 0.175], ["Si", 0.5, 0.75, 0.175], ["Si", 0.75, 0.5, 0.175], ["Si", 0.125, 0.125, 0.1312], ["Si", 0.375, 0.375, 0.1312], ["Si", 0.125, 0.625, 0.1312], ["Si", 0.375, 0.875, 0.1312], ["Si", 0.625, 0.125, 0.1312], ["Si", 0.875, 0.375, 0.1312], ["Si", 0.625, 0.625, 0.1312], ["Si", 0.875, 0.875, 0.1312], ["Si", 0.0062, 0.9952, 0.0892], ["Si", 0.2506, 0.2565, 0.0818], ["Si", 0.9985, 0.5004, 0.0866], ["Si", 0.2439, 0.7629, 0.0868], ["Si", 0.4928, 0.0079, 0.0862], ["Si", 0.7413, 0.2577, 0.0889], ["Si", 0.4906, 0.5065, 0.087], ["Si", 0.7516, 0.7482, 0.0904], ["Si", 0.1178, 0.3872, 0.0368], ["Si", 0.3804, 0.1305, 0.0339], ["Si", 0.1192, 0.8779, 0.0379], ["Si", 0.3693, 0.6426, 0.0438], ["Si", 0.6173, 0.3834, 0.0436], ["Si", 0.8715, 0.1239, 0.054], ["Si", 0.6293, 0.8792, 0.0506], ["Si", 0.8727, 0.628, 0.0449], ["Si", 0.9867, 0.2315, 0.0054], ["Si", 0.2088, 0.0414, 0.9954], ["Si", 0.9799, 0.747, 0.9951], ["Si", 0.2148, 0.5598, 0.999], ["Si", 0.522, 0.2612, 0.9908], ["Si", 0.7843, 0.9715, 0.0113], ["Si", 0.5248, 0.752, 0.005], ["Si", 0.719, 0.5345, 0.0041], ["O", 0.5329, 0.7746, 0.5558], ["O", 0.9817, 0.4928, 0.4869], ["O", 0.0822, 0.8638, 0.8058], ["O", 0.235, 0.0243, 0.943], ["O", 0.8564, 0.1208, 0.5568], ["O", 0.7548, 0.5305, 0.5294], ["Si", 0.2025, 0.0929, 0.6572], ["O", 0.0499, 0.6736, 0.7382], ["O", 0.8842, 0.2407, 0.9655], ["O", 0.2014, 0.5154, 0.6965], ["O", 0.4975, 0.8422, 0.963], ["Ti", 0.1827, 0.5495, 0.831], ["O", 0.6233, 0.1114, 0.4534], ["O", 0.0199, 0.2235, 0.7241], ["O", 0.7585, 0.9341, 0.6252], ["O", 0.1699, 0.241, 0.6567], ["O", 0.8474, 0.571, 0.748], ["O", 0.2343, 0.9389, 0.8688], ["O", 0.4968, 0.9154, 0.4799], ["Ti", 0.5334, 0.6702, 0.6991], ["O", 0.8544, 0.7378, 0.6704], ["Ti", 0.2562, 0.3115, 0.606], ["O", 0.6182, 0.6411, 0.9896], ["O", 0.2504, 0.5855, 0.7806], ["O", 0.6531, 0.6487, 0.4522], ["O", 0.9247, 0.7934, 0.8671], ["O", 0.7354, 0.0304, 0.966], ["O", 0.0365, 0.4264, 0.7536], ["O", 0.7603, 0.4767, 0.9576], ["O", 0.4245, 0.3327, 0.9581], ["Si", 0.7664, 0.165, 0.9465], ["O", 0.1363, 0.0996, 0.7947], ["Si", 0.6014, 0.2649, 0.7023], ["O", 0.5329, 0.0068, 0.8712], ["Ti", 0.5381, 0.0793, 0.8195], ["Si", 0.8374, 0.7334, 0.9035], ["O", 0.022, 0.5764, 0.8167], ["Si", 0.5253, 0.9054, 0.531], ["O", 0.3871, 0.2946, 0.8125], ["O", 0.7181, 0.4258, 0.8028], ["Si", 0.6006, 0.6905, 0.5921], ["Si", 0.8892, 0.2319, 0.5242], ["O", 0.5419, 0.517, 0.7187], ["O", 0.2714, 0.1822, 0.8778], ["Si", 0.6408, 0.9896, 0.7285], ["O", 0.6587, 0.9668, 0.5379], ["Ti", 0.9165, 0.5057, 0.54], ["O", 0.7866, 0.2572, 0.4874], ["Si", 0.3696, 0.2307, 0.7644], ["O", 0.0026, 0.4433, 0.6611], ["Ti", 0.0957, 0.5617, 0.6322], ["O", 0.5599, 0.7004, 0.6424], ["Si", 0.1606, 0.9769, 0.4817], ["O", 0.2261, 0.4714, 0.6133], ["O", 0.8882, 0.243, 0.8309], ["O", 0.4142, 0.9755, 0.5555], ["Ti", 0.6931, 0.493, 0.7498], ["O", 0.6637, 0.6977, 0.7367], ["O", 0.152, 0.3519, 0.8261], ["O", 0.7851, 0.602, 0.8863], ["O", 0.3734, 0.8938, 0.637], ["O", 0.019, 0.2111, 0.4997], ["O", 0.0487, 0.1011, 0.8857], ["Si", 0.3086, 0.8094, 0.8571], ["O", 0.3892, 0.0868, 0.7807], ["Si", 0.7095, 0.4925, 0.9091], ["O", 0.7489, 0.715, 0.5928], ["Ti", 0.0843, 0.2439, 0.777], ["Si", 0.1603, 0.2056, 0.5162], ["O", 0.2412, 0.852, 0.4748], ["O", 0.5841, 0.3144, 0.6534], ["O", 0.5607, 0.5147, 0.909], ["Ti", 0.4069, 0.4635, 0.9242], ["O", 0.0979, 0.1421, 0.9894], ["O", 0.2233, 0.8677, 0.7326], ["Si", 0.9402, 0.8639, 0.8221], ["O", 0.0065, 0.5795, 0.5841], ["O", 0.6407, 0.2096, 0.8262], ["O", 0.8892, 0.8769, 0.9976], ["O", 0.3389, 0.8424, 0.8073], ["Si", 0.3178, 0.9574, 0.5934], ["O", 0.2245, 0.6857, 0.8617], ["Si", 0.2789, 0.3052, 0.8487], ["O", 0.6308, 0.3405, 0.5633], ["Ti", 0.2168, 0.6542, 0.7266], ["O", 0.1658, 0.2819, 0.56], ["O", 0.6255, 0.9958, 0.7806], ["O", 0.9062, 0.3496, 0.5559], ["O", 0.3008, 0.0637, 0.6945], ["O", 0.1036, 0.9803, 0.6531], ["O", 0.7663, 0.9193, 0.7179], ["Si", 0.6205, 0.4733, 0.539], ["O", 0.4352, 0.7805, 0.8822], ["Si", 0.7474, 0.3109, 0.835], ["O", 0.0154, 0.9457, 0.4837], ["O", 0.5395, 0.4761, 0.4947], ["Si", 0.8305, 0.8031, 0.6245], ["O", 0.6344, 0.2317, 0.9557], ["O", 0.2376, 0.2778, 0.7466], ["O", 0.6025, 0.1337, 0.6019], ["Si", 0.9876, 0.5624, 0.7659], ["O", 0.4777, 0.2734, 0.732], ["O", 0.3715, 0.718, 0.7054], ["Ti", 0.2149, 0.9412, 0.7852], ["O", 0.7396, 0.3672, 0.8829], ["O", 0.8052, 0.1307, 0.8972], ["O", 0.1956, 0.8755, 0.584], ["Si", 0.5603, 0.2755, 0.6035], ["Si", 0.0978, 0.8528, 0.6231], ["O", 0.5605, 0.5549, 0.5771], ["O", 0.2998, 0.5502, 0.9544], ["O", 0.5242, 0.9075, 0.711], ["Si", 0.9143, 0.118, 0.8623], ["Ti", 0.7286, 0.0431, 0.5823], ["O", 0.1337, 0.7273, 0.6496], ["O", 0.2742, 0.0946, 0.6103], ["O", 0.9629, 0.8361, 0.6029], ["O", 0.6418, 0.1219, 0.7048], ["O", 0.1029, 0.6484, 0.9854], ["Ti", 0.0945, 0.3638, 0.6994], ["O", 0.169, 0.0776, 0.4422], ["O", 0.8638, 0.7983, 0.7845], ["O", 0.2548, 0.2663, 0.4818], ["O", 0.309, 0.4327, 0.8745], ["O", 0.8935, 0.0046, 0.8299], ["Ti", 0.8183, 0.764, 0.729], ["Ti", 0.5543, 0.8704, 0.9088], ["O", 0.1971, 0.0608, 0.5231], ["O", 0.8377, 0.8383, 0.4503], ["O", 0.4158, 0.2987, 0.5952], ["O", 0.9197, 0.7169, 0.9456], ["Ti", 0.3635, 0.902, 0.6951], ["Si", 0.1928, 0.0622, 0.895], ["O", 0.712, 0.3495, 0.722], ["O", 0.1342, 0.6359, 0.4516], ["O", 0.7095, 0.8154, 0.9067]]}, "definitions": "The barrier for holes is the channel's valence edge less the insulator's, and that for electrons is the insulator's conduction edge less the channel's. By our own rule, the glass's valence edge passes over one filled level for every 20 anions, which in oxides usually puts it 0.2 to 0.7 eV under the highest, and with nitrogen can put it further. Its conduction edge passes over up to as many empty levels that are spread over fewer than ten atoms.", "notes_on_the_results": {"why_null": "Most of this design's stacks have no gap, so charge can cross their interfaces and pin the line-up. The mean barriers are left null, as are those of each stack with no gap."}, "run_times": ["r²SCAN and HSE06 on the channel's crystal in our DFT code (8 atoms): 26 s on 16 vCPUs (Intel Xeon).", "melt, quench and vibrations of the glass with PET-MAD, 6 runs (111 atoms): 844 to 1,694 s each on 4 vCPUs (AMD EPYC, Intel Xeon).", "r²SCAN relaxation of the glass in our DFT code, 6 runs (111 atoms): 128 to 650 s each on 16 vCPUs (AMD EPYC).", "levels of the glass in our DFT code, once with HSE06 and twice with dielectric-dependent PBE0, 6 runs (111 atoms): 292 to 588 s each on 16 vCPUs (AMD EPYC, Intel Xeon).", "melt and quench of the insulator on the channel with PET-MAD, 10 runs (224 atoms): 912 to 1,207 s each on 16 vCPUs (AMD EPYC, Intel Xeon).", "r²SCAN relaxation of the stack in our DFT code, 10 runs (224 atoms): 100 to 303 s each on 16 vCPUs (AMD EPYC, Intel Xeon)."]}